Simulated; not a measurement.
{"formula": "BiHgO2Br", "space_group": "P2_1/m", "property": "electric field gradients and quadrupole couplings", "method": {"name": "r²SCAN+rVV10", "program": "dft", "known_error": "These runs use's own PAW data, which differ from the ground state's."}, "notes": ["Spin–orbit coupling is left out, which can move the gradients at and beside Bi and Hg. In our tests it moved some heavy elements' by next to nothing, and Bi's in Bi₂Se₃ by over half.", "We haven't compared a gradient at Hg with measurement, so the known error doesn't cover it.", "The remaining notes are on the crystal's structure and ground state.", "The gap in r²SCAN+rVV10 is typically 20 to 30% too narrow, by our tests."], "values": {"sites": {"Bi": {"Vzz_1e21_V_per_m2": -40.1, "asymmetry": 0.44, "Vzz_axis": "at 45° to its shortest bond (to O)", "isotope": "209Bi", "quadrupole_coupling_size_MHz": 409, "highest_NQR_line_MHz": 67.0}, "Hg": {"Vzz_1e21_V_per_m2": 21.5, "asymmetry": 0.29, "isotope": "201Hg", "quadrupole_coupling_size_MHz": 202, "highest_NQR_line_MHz": 102}, "O1": {"Vzz_1e21_V_per_m2": -3.59, "asymmetry": 0.37, "isotope": "17O", "quadrupole_coupling_size_MHz": 2.22, "highest_NQR_line_MHz": 0.649}, "O2": {"Vzz_1e21_V_per_m2": 3.21, "asymmetry": 0.5, "isotope": "17O", "quadrupole_coupling_size_MHz": 1.99, "highest_NQR_line_MHz": 0.571}, "Br": {"Vzz_1e21_V_per_m2": 26.0, "asymmetry": 0.12, "isotope": "79Br", "quadrupole_coupling_size_MHz": 194, "highest_NQR_line_MHz": 97.2}}}, "structure": {"cell": {"a": 6.448, "b": 4.216, "c": 7.635, "beta": 100.2}, "sites": [["Bi", "2e", 0.1775, 0.25, 0.4057], ["Hg", "2e", 0.1667, 0.25, 0.912], ["O", "2e", 0.9482, 0.25, 0.5844], ["O", "2e", 0.9879, 0.25, 0.1465], ["Br", "2e", 0.5304, 0.25, 0.8001]], "relaxed_in": "r²SCAN+rVV10", "starting_structure": "a calculated one, made by putting other elements into a structure from the Materials Project or the Crystallography Open Database and relaxing it with the learned potential PET-OMat"}, "ground_state": {"method": "r²SCAN+rVV10", "program": "dft", "energy_above_hull_meV_per_atom": 16, "magnetic_order": "none"}, "notes_on_the_results": {"notes": ["The gradients are for atoms at rest. Vzz is the tensor's principal value of largest size. A coupling is the size of eQVzz/h, for the isotope's tabulated quadrupole moment Q (Stone, IAEA, INDC(NDS)-0833, 2021, and for Bi arXiv:2503.19488). A site's number counts its element's sites in the structure's order.", "By Löwdin's projections in the DFT code, Bi's p orbital along the axis of Vzz holds 0.71 electrons, and the two across it 0.55 each on average. These counts move charge from anions to cations, so they compare only between sites with like neighbours, and to about 0.03 electron. In our tests an imbalance of under 0.2 electron followed the gradient poorly."]}, "run_times": {"this_property": ["r²SCAN+rVV10 single point with electric field gradients (10 atoms, 180 k-points): 16 s on 4 vCPUs (Intel Xeon).", "r²SCAN+rVV10 single point (10 atoms, 180 k-points): 48 s on 4 vCPUs (Intel Xeon).", "Together these used 4.3 vCPU-minutes."]}}